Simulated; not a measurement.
{"formula": "K3Li(SeO4)2", "space_group": "P-3m1", "property": "orbital make-up of the electronic states", "method": {"name": "r²SCAN, with Löwdin's projections of the states", "program": "our DFT code", "known_error": "In our tests on 61 crystals, our DFT code and VASP agreed within 0.05 eV on a centre and 1 point on a share nine times in ten, but another choice of orbitals often changes a share by 10 to 60% of itself, and typically moves a centre by 0.1 eV, or by 0.3 for an early metal's d and 0.7 for a metal's p."}, "notes": ["Our DFT code projects the states on free atoms' orbitals, made orthogonal by Löwdin's method, and our own script averages over energy, so counts and shares are approximate.", "A shell's centre is the mean energy of the middle 80% of its filled states, over all its element's atoms, and its marks are the means around their 10% and 90% points. Its count includes its share of the bonds, so a formally empty shell has one too.", "What a shell has below the lowest energy that is counted, as in the 2s bands of N, O and F, is left out, so its count can be short.", "Energies are from the valence-band top, and states are counted down to −12 eV, or −17 for K 3p. A shell may have gaps between its marks, so its centre is a mean and needn't be a level. Weight in a distant band can pull a mark far out, and the centre too.", "The shares of the highest filled and the lowest empty state are means over any states that are degenerate with them. Those within 0.3 eV can differ, since a flatter band nearby can outweigh that state.", "These states are calculated without spin–orbit coupling, which would split Se 4p.", "The remaining notes are on the crystal's structure and ground state.", "The gap in r²SCAN is typically 20 to 30% too narrow, by our tests."], "caution": "Some of these results are doubtful; see the notes after them.", "values": {"filled_shells": {"K 3p": {"electrons_per_atom": 6.0, "centre_eV": -10.75, "lower_mark_eV": -10.9, "upper_mark_eV": -10.7}, "Se 4p": {"electrons_per_atom": 1.4, "centre_eV": -4.9, "lower_mark_eV": -5.3, "upper_mark_eV": -3.8}, "O 2p": {"electrons_per_atom": 5.0, "centre_eV": -1.77, "lower_mark_eV": -5.4, "upper_mark_eV": -0.2}}, "shares_within_0.3_eV_of_the_valence_band_top_percent": {"O 2p": 99, "the rest": 1}, "shares_within_0.3_eV_of_the_conduction_band_bottom_percent": {"O 2p": 32, "the rest": 68}, "shares_of_the_highest_filled_state_percent": {"O 2p": 99, "the rest": 1}, "shares_of_the_lowest_empty_state_percent": {"O 2p": 28, "the rest": 72}}, "structure": {"cell": {"a": 5.71, "c": 7.393}, "sites": [["K", "1a", 0, 0, 0], ["K", "2d", "1/3", "2/3", 0.3348], ["Li", "1b", 0, 0, 0.5], ["Se", "2d", "1/3", "2/3", 0.7671], ["O", "2d", "1/3", "2/3", 0.9873], ["O", "6i", 0.1771, 0.8229, 0.6871]], "relaxed_in": "r²SCAN", "starting_structure": "a calculated one from the Open Quantum Materials Database"}, "ground_state": {"method": "r²SCAN", "program": "our DFT code", "energy_above_hull_meV_per_atom": 25, "magnetic_order": "none"}, "notes_on_the_results": {"notes": ["The highest energy at which K 3p holds most of the states is −10.62 eV, and the next band begins 1.35 eV above that.", "The rest of the states lies in shells that aren't named, such as most elements' outer s, or in no orbital, as between the atoms. At the conduction-band bottom it is so large that the named shells are a poor description. Most metals' empty p shells aren't projected on, so their neighbours' counts and shares take in part of that weight."]}, "run_times": {"this_property": ["Our DFT code, r²SCAN single point with density of states (14 atoms, 100 k-points, 968-point k-mesh for the density of states): 15 s on 16 vCPUs (Intel Xeon)."]}}